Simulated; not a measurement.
{"formula": "Sr4(CN2)N2", "space_group": "Pnma", "property": "lattice thermal conductivity", "of": {"temperature_K": 600}, "method": {"name": "the phonons' Boltzmann equation with three-phonon, four-phonon and isotope scattering, and wave-like tunnelling between branches, on forces from r²SCAN", "program": "The DFT code, phono3py 4.13 and FourPhonon 1.3, with our own scripts for the force constants", "known_error": "In our tests near 300 K, some in PBEsol, crystals that were too anharmonic for this method or had imaginary modes came out at 0.3 to 4 times the measured value."}, "notes": ["An element's sites are numbered in the order in which the structure lists them.", "Wavevectors q are in the reciprocal axes of the conventional cell.", "The remaining notes are on the crystal's structure and ground state.", "The gap in r²SCAN is typically 20 to 30% too narrow, by our tests."], "caution": "Some of these results are doubtful; see the notes after them.", "values": {"conductivity_W_per_m_K": null}, "structure": {"cell": {"a": 12.27, "b": 3.815, "c": 14.417}, "sites": [["Sr", "4c", 0.0946, 0.25, 0.185], ["Sr", "4c", 0.1591, 0.25, 0.7607], ["Sr", "4c", 0.3752, 0.25, 0.4674], ["Sr", "4c", 0.3866, 0.25, 0.9028], ["C", "4c", 0.3515, 0.25, 0.097], ["N", "4c", 0.013, 0.25, 0.8795], ["N", "4c", 0.2204, 0.25, 0.3302], ["N", "4c", 0.2598, 0.25, 0.0622], ["N", "4c", 0.4448, 0.25, 0.1298]], "relaxed_in": "r²SCAN", "starting_structure": "a measured one from the Crystallography Open Database"}, "ground_state": {"method": "r²SCAN", "program": "dft", "energy_above_hull_meV_per_atom": 0, "magnetic_order": "none"}, "notes_on_the_results": {"notes": ["The conductivity isn't settled, since the calculation gives its phonons a mean width of 28.8% of their frequencies, counting none as over 100%, which is too wide for the method, whose limit is 8%. That width may be the method's error, since the crystal has stiff bonds, with phonons up to 2050 cm⁻¹, and where such bonds swing, as in a molecular ion, this method can overstate four-phonon scattering. Without four-phonon scattering, whose calculated rates are unsure once they are so high, the mean width would be 6.8%. The fitted force constants give no imaginary phonon.", "The solution itself came to 0.83 W/(m K), as a mean over directions. That and the figures below may be far off, and count as no values. In our tests, crystals that were too anharmonic mostly came out at 0.4 to 0.9 times their measured conductivities, but CuI at 4 times. The force constants were fitted to the forces in 40 randomly displaced supercells, with Born charges found by perturbation theory with r²SCAN.", "By direction, the solution came to 1.09 W/(m K) along a, 0.84 along b and 0.57 along c.", "The heat capacity is 2.03 MJ/(m³ K). In displacements as large as classical thermal motion's, the cubic forces are 26% of the harmonic ones. The strongest bonds set that figure, which says little of a loosely held atom. Over all the modes, most of which carry little heat, the phonons' widths are on average 28.8% of their frequencies, and would be 6.8% without four-phonon scattering. Four-phonon collisions make 55% of the scattering of those that carry the heat.", "Half of the heat is carried by phonons below 87 cm⁻¹, and nine tenths below 348, in a spectrum that reaches 2050 and whose widest gap runs from 1267 to 1981. Half is carried by free paths of over 0.55 nm, in modes that hold 5.2% of the heat capacity. Half is carried by phonons that are faster than 1.9 km/s, and half by those that live longer than 0.41 ps. These medians follow whichever modes still carry the heat, so more scattering can raise them.", "By frequency, in steps of 50 cm⁻¹ from zero, the shares of the heat are 27, 32, 15, 4, 0, 2, 10 and 6%, with 4% above 400. By branch, counted from the lowest at each wavevector, the first 6 carry 10, 11, 4, 3, 5 and 5%, and the other 102 together 63%.", "These are the 8 modes with the largest shares of the heat on this mesh of 117 wavevectors, each with its number of equivalent wavevectors, its frequency, speed and lifetime, and their joint share: branch 2 at q = (0, 1/13, 0), ×2, 16 cm⁻¹, 2.6 km/s, 5.8 ps, 3.2%; branch 2 at q = (0, 1/13, 1/3), ×4, 23 cm⁻¹, 2.2 km/s, 2.2 ps, 1.8%; branch 1 at q = (0, 1/13, 0), ×2, 15 cm⁻¹, 2.4 km/s, 3.4 ps, 1.6%; branch 1 at q = (1/3, 1/13, 1/3), ×8, 30 cm⁻¹, 2.2 km/s, 0.96 ps, 1.5%; branch 2 at q = (1/3, 0, 0), ×2, 21 cm⁻¹, 2.1 km/s, 2.6 ps, 1.5%; branch 1 at q = (0, 0, 1/3), ×2, 17 cm⁻¹, 2.1 km/s, 3.1 ps, 1.5%; branch 1 at q = (0, 1/13, 1/3), ×4, 22 cm⁻¹, 2.1 km/s, 1.5 ps, 1.2%; branch 9 at q = (1/3, 0, 1/3), ×4, 57 cm⁻¹, 3.4 km/s, 0.53 ps, 1.2%. The modes nearest Γ also stand for the longer waves that the mesh misses, so their shares, and those of the lowest frequencies, depend on the mesh. The four-phonon rates are sampled at random, so the lifetime and share of a mode that is scattered mostly that way can be far off.", "It would be 59% higher without four-phonon scattering, the same with one isotope of each element, and the same by relaxation times, which treat every collision as resisting the flow. Tunnelling between modes gives 78% of it, or 0.65 W/(m K), which is left out of the shares of the heat above. In grains of 100 nm, whose walls scatter every phonon, it is 0.83 W/(m K), or 100% as much. That includes 0.65 W/(m K) of tunnelling, which was calculated again with the walls' scattering added to the modes' widths. Of the heat in those grains, tunnelling aside, half is carried below 87 cm⁻¹ and nine tenths below 349, and the lowest three branches carry 24%. With tunnelling, the conductivity within such a grain is 1.09 W/(m K) along a, 0.83 along b and 0.57 along c. Tunnelling isn't calculated again for the mean values without four-phonon scattering and with one isotope of each element, but is held at 0.65 W/(m K).", "By the fitted force constants, the lowest optical mode at Γ is 34 cm⁻¹, with 90% of its kinetic energy on Sr (41% on Sr1 and 21% on Sr2); and the lowest mode of the waves that double the cell, at q = (0, 0, 1/2), is 24 cm⁻¹, moving the atoms mostly along a, with 85% of its kinetic energy on Sr (26% on Sr1 and 21% on Sr2) and 13% on N. Under 40 cm⁻¹ the fit can be off by tens of cm⁻¹, and can hide a weak instability. A mode can be low because its atoms are heavy, so these shares needn't show which atom is held most loosely.", "At 600 K its phonons are strongly damped. Heat then also shifts their frequencies, which is left out, and can change the value by a third or more. The widths and the four-phonon share may be too high, and the conductivity too low, since the crystal has stiff bonds, with phonons up to 2050 cm⁻¹, and where such bonds swing, as in a molecular ion, this method can overstate four-phonon scattering.", "A separate calculation of its harmonic spectrum, by frozen waves, found no imaginary mode at its own wavevectors."]}, "run_times": {"this_property": ["Drawing of randomly displaced supercells: 2 s on 4 vCPUs (Intel Xeon).", "r²SCAN single point, 44 runs: from 31 s (180 atoms, 2 k-points) to 2.5 min (180 atoms, 2×2×2 k-mesh) on 16 vCPUs (AMD EPYC), summing to 41 min.", "r²SCAN DFPT permittivity and Born charges with their ground state (36 atoms, 24 k-points, further k-points of its own for the field's response): 82 s on 16 vCPUs (AMD EPYC).", "phono3py and FourPhonon, phonon Boltzmann transport with three-phonon scattering and randomly sampled four-phonon processes, after a fit of force constants to given forces (36 atoms, 117 three-phonon q-points): 7.2 min on 16 vCPUs (Intel Xeon).", "Together these used 13 vCPU-hours."]}}